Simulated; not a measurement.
{"formula": "BaZnO2", "space_group": "P3_121", "property": "point defect", "of": {"defect": "F on O's site"}, "method": {"name": "r²SCAN supercell at one k-point, searched from several starting structures in PBEsol, relaxed in VASP, given its energies by single points in our DFT code, corrected for its size, and set against HSE06's band edges", "program": "VASP 6.6.1 for the supercells' structures, with our DFT code for their energies, our DFT code for the band edges and the permittivity, and pydefect 0.10.1 for the correction", "known_error": "Twenty donors' levels were 0.15 eV from measured ones on average, but the seven deeper than 0.1 eV were 0.4 off and the worst 1.4; formation energies were 0.5 eV off for Schottky and Frenkel pairs, nearly all in halides, and a like calculation of neutral oxygen vacancies was 0.8 eV off. All those tests but the oxygen vacancies' had VASP's energies for the supercells, and not our DFT code's. The cells weren't relaxed again in our DFT code, which would usually change the energies only slightly."}, "notes": ["Charges from +1 to −1 were calculated, in a supercell of 72 atoms whose images lie 10.2 Å apart. There, at one mean-value k-point, away from Γ, VASP relaxed eight defect structures with PBEsol, and then, with r²SCAN, the best at each charge that the defect held. A relaxation stops, often at its first step in the second functional, once it is predicted to gain under 4 meV more in the first or 8 meV in the second, and that gain is counted. One that runs out of steps may have up to 50 meV left. The size correction (after Kumagai and Oba) uses a static permittivity of 13.2 to 14.4 by axis.", "The remaining notes are on the crystal's structure and ground state.", "The gap in r²SCAN is typically 20 to 30% too narrow, by our tests."], "caution": "Some of these results are doubtful; see the notes after them.", "structure": {"cell": {"a": 5.88, "c": 6.729}, "sites": [["Ba", "3a", 0.3458, 0, "1/3"], ["Zn", "3b", 0.4162, 0, "5/6"], ["O", "6c", 0.1269, 0.7035, 0.9592]], "relaxed_in": "r²SCAN", "starting_structure": "a measured one from the Crystallography Open Database"}, "values": {"host_band_gap_eV": 3.94, "stable_charges": [1, 0], "further_charges_may_be_stable": true, "transition_levels": [{"charges": "+1/0", "above_valence_band_eV": null, "below_conduction_band_eV": null}], "formation_energy_with_fermi_level_at_valence_band_top_eV": {"+1": -1.75, "0": null}, "formation_energy_with_fermi_level_in_mid_gap_eV": 0.22, "growth_for_these_energies": {"favours_the_defect": "most", "chemical_potentials_from_elements_at_0_K_eV": {"F": -5.0, "O": -3.24}, "in_equilibrium_with": ["solid ZnO from the Materials Project", "solid BaF₂ from the Materials Project", "solid BaZn₁₃ from the Materials Project"]}, "unpaired_electrons": {"+1": 0, "0": 1}}, "ground_state": {"method": "r²SCAN", "program": "our DFT code", "energy_above_hull_meV_per_atom": 0, "magnetic_order": "none"}, "notes_on_the_results": {"notes": ["Aligned by the mean electrostatic potential, HSE06's valence-band top lies 0.83 eV below r²SCAN's, and its conduction-band bottom 0.29 eV above r²SCAN's, whose gap is 2.82 eV with the supercell's settings. Unless it is said below, a deep level stays put while those edges move, so its depth changes by that edge's shift.", "The formation energies and levels are from single points in our DFT code with r²SCAN, at the same k-point, on the structures that VASP relaxed: the perfect cell's and the defect's at a charge of +1, and also as the trapped electron distorts it. The elements' energies are our DFT code's too, as the chemical potentials are. The structures, the spins, the orbitals that decide which states count and the relaxation that follows a capture are VASP's. So are r²SCAN's own gap and band edges above.", "It isn't known whether the defect can turn negative.", "At a charge of +1, it has 2 Zn at 2.07 to 2.34 Å and 3 Ba at 2.73 to 3.02 Å, where O had 2 Zn at 1.92 to 2.02 Å and 3 Ba at 2.66 to 2.96 Å. At a charge of 0 the defect has the localised electron. 33% of its orbital is on one Zn, with 15% on one O and 8% on one F nearby. The Zn's 3 bonds to O, of 1.87 to 1.95 Å, lengthen by between 0.05 and 0.12 Å, and its bond to F, of 2.07 Å, lengthens by 0.17 Å. The Zn moves 0.42 Å relative to those neighbours.", "The following capture's numbers are only for information, and aren't settled, since the energy of one of its two charges isn't. At a charge of 0 the defect can capture a hole from the valence-band top, which frees 3.58 eV. The atoms then move, by 5.7 amu^½ Å in mass-weighted distance, and give 1.45 eV to phonons, so the emission peaks at 2.14 eV. Of that relaxation, 0.31 eV is the correction for the cell's size, mostly for the ions' polarisation beyond it. The motion and its forces are only those within the cell. By the forces that set off that motion, the phonons' mean energy is 36 meV, and so the Huang–Rhys factor is 40. That makes the band 0.54 eV wide at half its height in the cold, and 0.69 eV at 300 K. The two states' parabolas cross 0.79 eV up, which is the classical barrier to capture without light. Any error in HSE06's gap passes into these energies.", "At a charge of 0 the electron is loosely trapped. In our tests such ones came out up to 1.1 eV deeper than in HSE06, so that charge's energy and levels aren't settled.", "These numbers aren't settled, and are only for information. With the Fermi level at the valence-band top, the formation energy came out at 1.83 eV at a charge of 0. A localised carrier's energy is from an orbital of the distorted cell without it, and moves with its band edge from r²SCAN to HSE06. Counted from the valence-band top, the runs put the level (+1/0) at 3.58 eV.", "F₂ and O₂ are taken as no richer than at 1000 K and 1 bar, and all else is at 0 K. With the Fermi level less than 1.75 eV above the valence-band top its energy is below zero, so it would form until it had pushed the Fermi level back.", "Only the nearest neighbours are listed, so longer bonds may be left out. HSE06 often makes so wide a gap too narrow, by a few tenths of an eV or, in the widest, by over 2 eV, so levels may lie further from one edge or both than is given, and one just inside the true gap may be missed. The edges' error also passes into the formation energies of charged states, and of those with a shallow or localised carrier."]}, "run_times": {"this_property": ["Our DFT code, r²SCAN single point, 4 runs: from 11 s (12 atoms, 4×4×4 k-mesh) to 70 s (72 atoms, 1 k-point) on 4 vCPUs (Intel Xeon), summing to 2.0 min.", "Our DFT code, HSE06 single point with band energies (12 atoms, 4×4×4 k-mesh, bands at 1 k-point): 26 s on 16 vCPUs (AMD EPYC).", "Our DFT code, r²SCAN single point with band energies, 2 runs (12 atoms, 5×5×5 k-mesh): 8 s (bands at 4 k-points) and 26 s (bands at 16 k-points) on 4 vCPUs.", "Our DFT code, r²SCAN DFPT Γ-point phonons, permittivity and Born charges with their ground state (12 atoms, 100 k-points, 100-point k-mesh for the density and further k-points of its own for the field's response): 86 s on 4 vCPUs (AMD EPYC 9R45).", "pydefect, finite-size charge corrections, 11 runs: 1 to 4 s each on 4 vCPUs (AMD EPYC), summing to 25 s.", "Its runs, timed or not, include those on the perfect crystal, and any on an element, but not those behind its hull of competing phases."]}}